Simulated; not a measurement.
{"formula": "Mn3Al2Ge", "space_group": "Cmmm", "property": "phonon-limited electrical resistivity", "method": {"name": "Harmonic phonons and their coupling to each spin's electrons by linear response in PBEsol, without spin–orbit coupling, and then the Boltzmann equation with the spins held in the ground state's order, whose result our own script scales to the converged plasma energies", "program": "dft", "known_error": "It leaves out magnons and disorder of the spins, and in our tests it gave 0.24 to 0.79 times the measured resistivities of seven magnets that are ordered at 300 K, and Fe's current a polarisation of 21%, against 77% measured in a film (arXiv:2412.20531)."}, "notes": ["The mesh of phonons stands for a supercell 11 Å wide.", "The resistivity that is given without an axis is the inverse of the conductivity's mean over directions, any mean free path is a mean too, and each plasma energy a root mean square.", "Magnons and disorder of the spins are left out. They add to the resistivity and mix the two spins' currents, the more so the nearer the ordering temperature is, which isn't calculated here.", "A magnet's phonons are interpolated plainly, with no correction from the mesh for the Fermi surface, which can put λ a fifth or more off.", "These numbers are for spins that are held in order, which can itself make directions differ. If the real crystal orders only below 300 K, or not at all, then at 300 K its current isn't polarised, and any disordered moments may scatter more than the phonons do.", "It's in PBEsol since we don't run r²SCAN's linear response on magnets.", "The remaining notes are on the crystal's structure and ground state.", "r²SCAN can give a metal moments that are too large, or that the real one lacks, and can choose the wrong order.", "r²SCAN's large moments on Mn made several metals' volumes over 5% too large in our tests."], "caution": "Some of these results are doubtful; see the notes after them.", "structure": {"cell": {"a": 3.901, "b": 11.731, "c": 3.64}, "sites": [["Mn", "2a", 0, 0, 0], ["Mn", "4i", 0, 0.3339, 0], ["Al", "4j", 0, 0.1689, 0.5], ["Ge", "2c", 0.5, 0, 0.5]], "relaxed_in": "r²SCAN", "starting_structure": "a calculated one from the Alexandria database"}, "values": {"resistivity_300K_microohm_cm": 42, "resistivity_by_axis_300K_microohm_cm": {"a": 54, "b": 44, "c": 33}, "current_weighted_mean_free_path_300K_nm": 4.5, "size_of_the_currents_spin_polarisation_percent": 0, "carriers_by_spin": {"each": {"plasma_energy_eV": 2.5, "states_at_fermi_level_per_eV_per_atom": 0.34, "electron_phonon_coupling_lambda": 0.55, "transport_electron_phonon_coupling": 0.54}}}, "ground_state": {"method": "r²SCAN", "program": "dft", "energy_above_hull_meV_per_atom": 20, "magnetic_order": "antiferromagnetic"}, "notes_on_the_results": {"notes": ["The values aren't for the structure given, but for the one to which it relaxes again in PBEsol, where its volume is 9.8% smaller and its cell's proportions change by 8%. The moments within its atoms' spheres are 37% below the ground state's.", "The two spins conduct alike along every direction, so the current isn't polarised.", "Any mean free path isn't scaled to the converged plasma energies, and its convergence wasn't checked. With an eighth of the points on the mesh for the Fermi surface, the resistivity differs by up to 9%. For any spin that carries much of the current, the full mesh's density of states is within 3% of the converged one. The phonons' own mesh wasn't refined. At q = (0, 1, 0), q = (0, 1, 0.25), q = (0.5, 0.5, 0) and q = (0.5, 0.5, 0.25) in the reciprocal axes of the cell that is given, where a distortion would double the magnetic cell, the phonons are merely interpolated, so an instability there could be missed.", "In PBEsol the crystal relaxed again to a c axis 8% shorter than the ground state's. So a difference from a value for the structure given may be partly the structure's.", "The remaining notes are on the crystal's structure and ground state.", "The crystal's relaxation moved far from the starting structure."]}, "run_times": {"this_property": ["PBEsol single point (12 atoms, 48 k-points, spin-polarised): 14 s on 4 vCPUs (Intel Xeon).", "PBEsol single point (12 atoms, 540 k-points, spin-polarised): 8 s on 16 vCPUs (AMD EPYC).", "PBEsol relaxation, 2 runs (12 atoms, 240 k-points, spin-polarised): 4 s (2 steps) and 11 s (8 steps) on 16 vCPUs.", "PBEsol DFPT electron–phonon coupling with its ground state and Boltzmann resistivity (12 atoms, 270 k-points, 10-point q-mesh, 5,120-point fine k- and q-mesh, spin-polarised): 65 min on 60 vCPUs (Intel Xeon).", "Together these used 65 vCPU-hours."]}}